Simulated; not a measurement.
{"formula": "BaGeSi3O9", "space_group": "P-6c2", "property": "point defect", "of": {"defect": "Pr on Ba's site"}, "method": {"name": "r²SCAN supercell at one k-point, searched from several starting structures in PBEsol, relaxed in VASP, given its energies by single points in our DFT code, corrected for its size, and set against HSE06's band edges, with the 4f electrons of Pr held in the core, as many as Pr³⁺ has", "program": "VASP 6.6.1 for the supercells' structures, with our DFT code for their energies, our DFT code for the band edges and the permittivity, and pydefect 0.10.1 for the correction", "known_error": "This sort of defect wasn't checked systematically, but donors' levels deeper than 0.1 eV were 0.4 eV from measured ones on average, and anion vacancies' 0.6 eV; any level at which the 4f shell of Pr gains or loses an electron is missing, and so is any charge that needs one; formation energies were 0.5 eV off for Schottky and Frenkel pairs, nearly all in halides, and a like calculation of neutral oxygen vacancies was 0.8 eV off. All those tests but the oxygen vacancies' had VASP's energies for the supercells, and not our DFT code's. The cells weren't relaxed again in our DFT code, which would usually change the energies only slightly. A capture's relaxation and emission peak are more sensitive to that."}, "notes": ["Charges from +1 to −1 were calculated, in a supercell of 84 atoms whose images lie 9.6 Å apart. There, at one mean-value k-point, away from Γ, VASP relaxed twelve defect structures with PBEsol, and then, with r²SCAN, the best at each charge that the defect held. A relaxation stops, often at its first step in the second functional, once it is predicted to gain under 4 meV more in the first or 8 meV in the second, and that gain is counted. One that runs out of steps may have up to 50 meV left. The size correction (after Kumagai and Oba) uses a static permittivity of 7.6 to 8.5 by axis.", "The competing phases have Pr only as trivalent, so a real phase with another valence could raise the defect's least cost.", "The remaining notes are on the crystal's structure and ground state.", "The gap in r²SCAN is typically 20 to 30% too narrow, by our tests."], "caution": "Some of these results are doubtful; see the notes after them.", "values": {"host_band_gap_eV": 6.0, "stable_charges": [1, 0, -1], "transition_levels": [{"charges": "+1/0", "above_valence_band_eV": 4.73, "below_conduction_band_eV": 1.27}, {"charges": "0/-1", "above_valence_band_eV": 5.09, "below_conduction_band_eV": 0.9}], "formation_energy_with_fermi_level_at_valence_band_top_eV": {"+1": -2.12, "0": 2.62, "-1": 7.71}, "formation_energy_with_fermi_level_in_mid_gap_eV": 0.88, "growth_for_these_energies": {"favours_the_defect": "most", "chemical_potentials_from_elements_at_0_K_eV": {"Pr": -5.67, "Ba": -4.84}, "in_equilibrium_with": ["elemental Ge", "solid SiO₂ from the Materials Project", "solid GeO₂ from the Materials Project", "solid Pr₂Si₂O₇ from the Materials Project"]}, "unpaired_electrons_outside_4f_shells": {"+1": 0, "0": 1, "-1": 0}, "capture_of_a_carrier": {"charge_before": 0, "captures": "hole", "zero_phonon_line_eV": 4.73, "relaxation_energy_eV": 0.71, "mean_phonon_energy_meV": 84, "huang_rhys_factor": 8.4, "classical_barrier_to_nonradiative_capture_eV": 5.73, "emission_peak_if_radiative_eV": 4.02, "emission_width_at_300_K_eV": 0.6}}, "structure": {"cell": {"a": 6.599, "c": 9.572}, "sites": [["Ba", "2a", 0, 0, 0], ["Ge", "2c", "1/3", "2/3", 0], ["Si", "6k", 0.4529, 0.039, 0.25], ["O", "6k", 0.4075, 0.2635, 0.25], ["O", "12l", 0.1013, 0.4281, 0.1097]], "relaxed_in": "r²SCAN", "starting_structure": "a calculated one from the Materials Cloud three-dimensional crystals database, as copied in the data set Massive Atomic Diversity"}, "ground_state": {"method": "r²SCAN", "program": "our DFT code", "energy_above_hull_meV_per_atom": 0, "magnetic_order": "none"}, "notes_on_the_results": {"notes": ["Aligned by the mean electrostatic potential, HSE06's valence-band top lies 0.86 eV below r²SCAN's, and its conduction-band bottom 0.33 eV above r²SCAN's, whose gap is 4.80 eV with the supercell's settings. Unless it is said below, a deep level stays put while those edges move, so its depth changes by that edge's shift.", "The formation energies and levels are from single points in our DFT code with r²SCAN, at the same k-point, on the structures that VASP relaxed: the perfect cell's and the defect's at charges of +1, 0 and −1. The elements' energies are our DFT code's too, as the chemical potentials are. The structures, the spins, the orbitals that decide which states count and the relaxation that follows a capture are VASP's. So are r²SCAN's own gap and band edges above, and the energy by which the perfect crystal traps a carrier, which therefore compares only roughly with the energies here. Our DFT code holds the 4f electrons of Pr in the core too, with an f projector that was set by agreement with VASP.", "At a charge of +1, it has 12 O at 2.54 to 3.47 Å, where Ba had 12 O at 2.76 to 3.36 Å. At a charge of 0, with one unpaired electron and 74% of the atoms' spin on one Pr, it has 12 O at 2.60 to 3.50 Å, where Ba had 12 O at 2.76 to 3.36 Å. At a charge of −1, it has 10 O at 2.18 to 3.48 Å, where Ba had 12 O at 2.76 to 3.36 Å (of which 2 O are now 4.01 to 4.15 Å away), and 3 O atoms have moved 0.8 to 1.1 Å off their sites.", "At a charge of 0 the defect can capture a hole from the valence-band top, which frees 4.73 eV. The atoms then move, by 1.2 amu^½ Å in mass-weighted distance, and give 0.71 eV to phonons, so the emission peaks at 4.02 eV. Of that relaxation, 0.42 eV is the correction for the cell's size, mostly for the ions' polarisation beyond it. The motion and its forces are only those within the cell. By the forces that set off that motion, the phonons' mean energy is 84 meV, and so the Huang–Rhys factor is 8.4. That makes the band 0.57 eV wide at half its height in the cold, and 0.60 eV at 300 K. The two states' parabolas cross 5.7 eV up, which is the classical barrier to capture without light. Any error in HSE06's gap passes into these energies. Stiff modes rule the phonons' mean energy, so the Huang–Rhys factor is a lower bound. This isn't the light of a transition within Pr's own d or f shells, which wasn't calculated. The hole is taken from its band's edge, though by this method it first traps itself in this crystal, by 0.69 eV, which would lower the zero-phonon line by as much. In our tests in GaN, this method's emission peaks were 0.15 to 0.9 eV too low.", "The 4f electrons of Pr are held in the core, so any band edge, level or trapping that they would bring is left out. At a charge of −1 the extra electrons spread widely from each of the search's usual starting structures that settled in PBEsol, whose conduction band lies too low. So four distorted starting structures were relaxed again at a k-point where that band lies 0.82 eV higher. The lowest structure that kept those electrons localised was relaxed in r²SCAN at the usual k-point, and kept them there too.", "O₂ is taken as no richer than at 1000 K and 1 bar, and all else is at 0 K. With the Fermi level less than 2.12 eV above the valence-band top its energy is below zero, so it would form until it had pushed the Fermi level back.", "Only the nearest neighbours are listed, so longer bonds may be left out. HSE06 often makes so wide a gap too narrow, by a few tenths of an eV or, in the widest, by over 2 eV, so levels may lie further from one edge or both than is given, and one just inside the true gap may be missed. The edges' error also passes into the formation energies of charged states, and of those with a shallow or localised carrier."]}, "run_times": {"this_property": ["Our DFT code, r²SCAN single point, 2 runs: 13 s (28 atoms, 48 k-points) and 17 s (84 atoms, 1 k-point) on 4 vCPUs.", "Our DFT code, r²SCAN single point, 3 runs (84 atoms, 1 k-point): from 16 s (charged cell) to 30 s (spin-polarised) on 16 vCPUs (Intel Xeon), summing to 65 s.", "Our DFT code, HSE06 single point with band energies (28 atoms, 18 k-points, bands at 1 k-point): 77 s on 16 vCPUs (AMD EPYC).", "Our DFT code, r²SCAN single point with band energies (28 atoms, 75 k-points, bands at 4 k-points): 19 s on 4 vCPUs (AMD EPYC).", "Our DFT code, r²SCAN DFPT Γ-point phonons, permittivity and Born charges with their ground state (28 atoms, 48 k-points, further k-points of its own for the field's response): 85 s on 16 vCPUs (AMD EPYC).", "pydefect, finite-size charge corrections, 14 runs: 2 to 3 s each on 4 vCPUs (AMD EPYC), summing to 34 s.", "Its runs, timed or not, include those on the perfect crystal, and any on an element, but not those behind its hull of competing phases."]}}